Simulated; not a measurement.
{"formula": "Y2MnPt3Ga4", "space_group": "P-4m2", "property": "orbital make-up of the electronic states", "method": {"name": "r²SCAN, with Löwdin's projections of the states", "program": "our DFT code", "known_error": "In our tests on 61 crystals, our DFT code and VASP agreed within 0.05 eV on a centre and 1 point on a share nine times in ten, but another choice of orbitals often changes a share by 10 to 60% of itself, and typically moves a centre by 0.1 eV, or by 0.3 for an early metal's d and 0.7 for a metal's p."}, "notes": ["Our DFT code projects the states on free atoms' orbitals, made orthogonal by Löwdin's method, and our own script averages over energy, so counts and shares are approximate.", "A shell's centre is the mean energy of the middle 80% of its filled states, over all its element's atoms, and its marks are the means around their 10% and 90% points. Its count includes its share of the bonds, so a formally empty shell has one too.", "Energies are from the Fermi level, and states are counted down to −12 eV, or −17 for Y 4d, Ga 4s and Ga 4p. A shell may have gaps between its marks, so its centre is a mean and needn't be a level. Weight in a distant band can pull a mark far out, and the centre too.", "Densities of states are of both spins, and are converged to about 5%, except beside narrow peaks and in dips. Those at the Fermi level are averaged over about 0.1 eV, so beside a steep edge they take in its tail.", "The rest of the states lies in shells that aren't named, such as most elements' outer s, or in no orbital, as between the atoms. Most metals' empty p shells aren't projected on, so their neighbours' counts and shares take in part of that weight.", "The d shell of Y is wide enough to take in part of the neighbours' states, so its weight in the filled states and at the Fermi level can be too high.", "These states are calculated without spin–orbit coupling, which would split Pt 5d.", "The remaining notes are on the crystal's structure and ground state.", "r²SCAN can give a metal moments that are too large, or that the real one lacks, and can choose the wrong order."], "values": {"filled_shells": {"Y 4d": {"electrons_per_atom": 1.9, "centre_eV": -2.62, "lower_mark_eV": -6.9, "upper_mark_eV": -0.3}, "Mn 3d": {"electrons_per_atom": 5.5, "centre_eV": -3.11, "lower_mark_eV": -4.6, "upper_mark_eV": -1.3}, "Pt 5d": {"electrons_per_atom": 9.0, "centre_eV": -3.8, "lower_mark_eV": -5.3, "upper_mark_eV": -2.2}, "Ga 4s": {"electrons_per_atom": 1.2, "centre_eV": -7.04, "lower_mark_eV": -9.5, "upper_mark_eV": -1.9}, "Ga 4p": {"electrons_per_atom": 2.4, "centre_eV": -3.31, "lower_mark_eV": -7.0, "upper_mark_eV": -0.5}}, "states_at_the_fermi_level_per_eV_per_atom": 0.56, "mean_states_per_eV_per_atom_in_ranges_from_the_fermi_level": {"−1.5 to 0 eV": 0.5, "−0.3 to 0 eV": 0.53, "0 to 0.3 eV": 0.53, "0 to 1.5 eV": 0.47}, "shares_at_the_fermi_level_percent": {"Ga 4p": 36, "Y 4d": 29, "Pt 5d": 15, "Mn 3d": 9, "Ga 4s": 3, "the rest": 7}, "states_at_the_fermi_level_per_eV_per_atom_of_its_element": {"Y 4d": 0.8, "Mn 3d": 0.52, "Pt 5d": 0.28, "Ga 4s": 0.043, "Ga 4p": 0.51}}, "structure": {"cell": {"a": 4.083, "c": 10.992}, "sites": [["Y", "2g", 0, 0.5, 0.2518], ["Mn", "1a", 0, 0, 0], ["Pt", "1b", 0.5, 0.5, 0], ["Pt", "2g", 0, 0.5, 0.6369], ["Ga", "1c", 0.5, 0.5, 0.5], ["Ga", "1d", 0, 0, 0.5], ["Ga", "2g", 0, 0.5, 0.8607]], "relaxed_in": "r²SCAN", "starting_structure": "a calculated one from the Alexandria database"}, "ground_state": {"method": "r²SCAN", "program": "our DFT code", "energy_above_hull_meV_per_atom": 31, "magnetic_order": "antiferromagnetic"}, "notes_on_the_results": {"notes": ["Within 1.5 eV of the Fermi level the density of states, per eV and atom and averaged over about 0.1 eV, is highest (0.73) at the upper end of that range. Within 1.5 eV of the Fermi level it is lowest (0.34) at +0.85 eV."]}, "run_times": {"this_property": ["Our DFT code, r²SCAN single point with density of states (20 atoms, 180 k-points, 768-point k-mesh for the density of states, spin-polarised): 3.0 min on 16 vCPUs (AMD EPYC)."]}}